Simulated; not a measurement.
{"material": "amorphous Si₇₂Al₂₈ oxynitride with 37% N", "family": "silicate glasses and oxynitrides", "design": {"base": "Si", "second": "Al", "second_percent": 28, "third": null, "third_percent": 0, "fourth": null, "fourth_percent": 0, "nitrogen": 37}, "nominal_atomic_percent": {"Al": 10.9, "N": 22.6, "O": 38.48, "Si": 28.02}, "method": "One cell of this glass, which learned potentials quenched from the melt and DFT then relaxed. One cell's values scatter about the glass's. Springs kept the hot anions from pairing. So fast a quench leaves more disorder than a real glass has, and the composition may really crystallise or unmix. VASP then calculated the cells in r²SCAN+rVV10 at one k-point, without spin. A learned potential proposes how the ions follow a strain or a field, and directions in which it slides are pinned. That can leave one cell's modulus a fifth too high. The moduli are Voigt's averages, an upper bound. Neighbours are counted within 1.32 times the cation's usual distance to its three nearest anions, and their means are over the cations. The mean bond length averages each kind of bond's median. The formation energy is from the elements' crystals and molecules, with no correction. The electrons' responses are plain r²SCAN's. The spectrum is of independent electrons on a finer mesh, with the empty bands raised by HSE06's shift. Tauc's line is fitted where α is 30,000 to 200,000 per cm, and no gap is given where it ends well below the cells' lowest transitions. The index is at 633 nm, from ε∞ in a finite field, with that spectrum's dispersion.", "check_against_measurements": {"summary": "Against measurements on dense films and bulk glasses of oxides and oxynitrides, this method's mean error, and its root-mean-square error in a change, were: density 1% low and 5% (45 cases); Young's modulus 18% low and 21% (29 cases); index 1% high and 3% (34 cases); dielectric constant κ 3% low and 37% (76 cases); Tauc gap 13% low and 23% (31 cases, and 1 with no value). Over amorphous materials of all sorts, they were 1% high and 2% for 50 bond lengths, and 1% high and 13% for 53 coordination numbers. No formation energy or thermal conductivity was compared.", "properties": {"density": {"bar": "met", "least_change_taken_as_resolved": "12%"}, "Young's modulus": {"bar": "missed, with an error in a change of 21% (23% among films), against a bar of 11% and 64% for predicting no change", "least_change_taken_as_resolved": "26%"}, "refractive index": {"bar": "missed, with an error in a change of 4.1% among films, against a bar of 3.5% and 19% for predicting no change", "least_change_taken_as_resolved": "7%"}, "dielectric constant κ": {"bar": "missed, with an error in a change of 37% (45% among films), against a bar of 15% and 90% for predicting no change", "least_change_taken_as_resolved": "45%"}, "Tauc gap": {"bar": "missed, with an error in a change of 23%, against a bar of 9% and 39% for predicting no change", "least_change_taken_as_resolved": "26%"}, "mean bond length": {"bar": "missed, with an error in a change of 2.7% among films, against a bar of 2% and 22% for predicting no change", "least_change_taken_as_resolved": "4%"}, "mean coordination number": {"bar": "missed, with an error in a change of 13% (15% among films), against a bar of 10% and 69% for predicting no change", "least_change_taken_as_resolved": "17%"}}}, "atoms_in_the_cell": {"Al": 11, "N": 23, "O": 38, "Si": 28}, "density_g_per_cm3": 2.484, "youngs_modulus_gpa": 115.852, "mean_coordination": 3.974, "mean_bond_length_angstrom": 1.709, "formation_energy_ev_per_atom": -2.199, "bulk_modulus_gpa": 74.392, "shear_modulus_gpa": 46.697, "failures": [], "structure_from_the_learned_potential": {"cubic_cell_side_angstrom": 11.052, "positions_angstrom": {"Al": [[2.003, 0.575, 5.543], [6.309, 5.879, 10.161], [7.024, 8.913, 3.302], [1.065, 1.736, 7.866], [9.507, 3.16, 4.776], [5.417, 4.715, 5.567], [10.82, 9.992, 2.174], [10.166, 1.684, 0.6], [0.078, 7.27, 3.105], [7.431, 6.779, 7.451], [4.673, 7.453, 8.366]], "N": [[0.405, 2.98, 0.069], [9.869, 6.635, 1.818], [8.191, 2.161, 3.657], [9.887, 9.134, 6.44], [0.635, 6.041, 4.303], [10.181, 3.799, 3.233], [7.973, 6.655, 10.812], [10.592, 8.913, 3.616], [2.307, 9.289, 7.81], [7.627, 4.85, 2.168], [1.177, 7.704, 1.618], [0.549, 6.979, 7.267], [9.277, 10.902, 4.825], [6.434, 7.335, 8.865], [4.788, 6.562, 11.007], [3.442, 10.441, 5.485], [2.928, 6.805, 8.785], [10.73, 2.701, 8.451], [2.078, 5.179, 6.609], [0.599, 0.165, 6.75], [10.245, 9.224, 0.586], [6.539, 5.319, 6.932], [9.072, 7.005, 8.214]], "O": [[9.889, 0.492, 10.41], [1.501, 0.852, 3.917], [9.127, 0.519, 7.653], [8.058, 3.011, 7.796], [7.776, 10.464, 2.732], [2.356, 7.83, 5.451], [4.22, 8.774, 9.651], [2.309, 1.968, 1.617], [6.547, 3.14, 5.621], [1.554, 0.558, 9.075], [1.465, 3.539, 4.564], [8.363, 9.359, 9.698], [8.817, 4.456, 5.709], [3.875, 0.26, 2.929], [5.587, 4.315, 10.343], [3.746, 8.867, 1.213], [9.988, 2.116, 6.042], [8.811, 2.674, 1.0], [4.004, 3.773, 5.512], [5.795, 3.043, 3.147], [1.609, 10.401, 1.772], [10.086, 0.608, 2.216], [4.572, 8.207, 6.819], [2.994, 4.094, 0.062], [5.777, 0.802, 4.631], [1.072, 4.84, 9.189], [2.209, 2.238, 6.594], [10.803, 9.432, 8.817], [8.008, 8.358, 4.677], [10.72, 6.976, 10.258], [4.736, 4.813, 1.83], [7.194, 7.552, 2.205], [1.516, 4.482, 2.134], [5.429, 9.349, 3.846], [1.828, 9.002, 10.485], [9.568, 4.663, 9.821], [6.233, 8.874, 0.09], [5.79, 5.516, 4.113]], "Si": [[8.205, 6.443, 1.659], [3.217, 8.947, 6.31], [6.524, 2.164, 4.259], [2.455, 3.726, 5.829], [5.998, 4.639, 2.791], [0.659, 4.503, 3.511], [1.088, 10.362, 8.179], [10.325, 8.031, 7.613], [7.588, 4.023, 6.622], [2.37, 0.691, 2.583], [8.734, 3.507, 2.349], [7.312, 8.227, 10.12], [9.952, 10.912, 6.379], [4.749, 8.209, 0.13], [1.807, 3.391, 0.956], [10.975, 3.795, 9.705], [9.411, 9.143, 4.776], [4.39, 4.899, 0.266], [1.658, 5.89, 8.116], [2.641, 8.415, 9.225], [8.784, 0.504, 3.338], [4.652, 10.676, 4.239], [9.36, 6.251, 9.74], [1.363, 6.548, 5.749], [10.759, 7.599, 0.722], [9.416, 2.139, 7.591], [2.132, 8.938, 1.059], [9.792, 9.973, 10.223]]}}, "structure_relaxed_by_dft": {"cubic_cell_side_angstrom": 11.041, "positions_angstrom": {"Al": [[2.005, 0.586, 5.548], [6.31, 5.868, 10.129], [7.012, 8.889, 3.318], [1.08, 1.743, 7.881], [9.502, 3.151, 4.773], [5.408, 4.722, 5.562], [10.791, 9.979, 2.171], [10.152, 1.687, 0.598], [0.078, 7.251, 3.093], [7.426, 6.803, 7.404], [4.67, 7.453, 8.353]], "N": [[0.403, 2.982, 0.075], [9.869, 6.606, 1.799], [8.18, 2.157, 3.652], [9.893, 9.138, 6.439], [0.63, 6.027, 4.297], [10.174, 3.776, 3.221], [7.966, 6.653, 10.798], [10.571, 8.889, 3.604], [2.302, 9.277, 7.802], [7.617, 4.845, 2.166], [1.176, 7.684, 1.613], [0.557, 6.97, 7.261], [9.271, 10.891, 4.822], [6.436, 7.343, 8.844], [4.794, 6.556, 10.985], [3.438, 10.434, 5.483], [2.931, 6.799, 8.779], [10.718, 2.704, 8.442], [2.074, 5.172, 6.6], [0.605, 0.179, 6.754], [10.241, 9.209, 0.582], [6.531, 5.319, 6.928], [9.062, 6.997, 8.189]], "O": [[9.878, 0.499, 10.398], [1.491, 0.846, 3.922], [9.108, 0.516, 7.657], [8.045, 3.018, 7.798], [7.766, 10.436, 2.744], [2.338, 7.834, 5.431], [4.222, 8.768, 9.639], [2.301, 1.956, 1.614], [6.542, 3.137, 5.617], [1.552, 0.555, 9.085], [1.451, 3.527, 4.571], [8.358, 9.354, 9.681], [8.817, 4.454, 5.7], [3.868, 0.259, 2.929], [5.583, 4.31, 10.316], [3.745, 8.855, 1.216], [9.962, 2.097, 6.041], [8.788, 2.669, 0.988], [4.004, 3.766, 5.482], [5.786, 3.044, 3.147], [1.602, 10.38, 1.785], [10.069, 0.608, 2.212], [4.568, 8.187, 6.796], [2.993, 4.088, 0.062], [5.769, 0.799, 4.625], [1.078, 4.833, 9.183], [2.218, 2.235, 6.594], [10.792, 9.431, 8.818], [7.993, 8.347, 4.706], [10.71, 6.979, 10.227], [4.726, 4.813, 1.829], [7.203, 7.545, 2.21], [1.523, 4.472, 2.139], [5.416, 9.326, 3.847], [1.831, 8.999, 10.48], [9.558, 4.663, 9.815], [6.232, 8.871, 0.097], [5.787, 5.525, 4.109]], "Si": [[8.202, 6.431, 1.652], [3.209, 8.938, 6.301], [6.516, 2.163, 4.256], [2.457, 3.72, 5.824], [5.988, 4.642, 2.788], [0.655, 4.49, 3.509], [1.089, 10.353, 8.176], [10.319, 8.02, 7.602], [7.579, 4.027, 6.618], [2.36, 0.684, 2.586], [8.725, 3.504, 2.338], [7.304, 8.226, 10.11], [9.947, 10.926, 6.373], [4.748, 8.202, 0.129], [1.804, 3.386, 0.955], [10.964, 3.796, 9.698], [9.406, 9.133, 4.78], [4.39, 4.9, 0.261], [1.663, 5.884, 8.11], [2.638, 8.407, 9.217], [8.768, 0.502, 3.339], [4.644, 10.659, 4.242], [9.345, 6.25, 9.716], [1.361, 6.54, 5.737], [10.756, 7.583, 0.709], [9.398, 2.138, 7.598], [2.133, 8.92, 1.064], [9.787, 9.967, 10.212]]}}, "run_times": ["melt and quench on the learned potential PET-MAD-S 1.6 (with VASP's single points, to correct its pressure), 6 runs (100 to 103 atoms): 5,505 to 6,876 s each on 4 vCPUs (AMD EPYC).", "r²SCAN+rVV10 relaxation in VASP, 6 runs (100 to 103 atoms): 153 to 367 s each on 16 vCPUs (AMD EPYC, Intel Xeon).", "r²SCAN response to a field in VASP, 4 runs (100 to 103 atoms): 836 to 1,394 s each on 16 vCPUs (AMD EPYC, Intel Xeon).", "r²SCAN+rVV10 force constants in VASP, 4 runs (100 to 103 atoms): 413 to 559 s each on 16 vCPUs (AMD EPYC, Intel Xeon).", "r²SCAN+rVV10 elastic constants in VASP, 6 runs (100 to 103 atoms): 532 to 1,038 s each on 16 vCPUs (AMD EPYC, Intel Xeon).", "HSE06 levels in VASP, 4 runs (100 to 103 atoms): 114 to 431 s each on 16 vCPUs (AMD EPYC, Intel Xeon).", "r²SCAN optical spectrum in VASP, 4 runs (100 to 103 atoms): 295 to 747 s each on 16 vCPUs (AMD EPYC, Intel Xeon)."]}